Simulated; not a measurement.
{"formula": "InNb2S4", "space_group": "Imm2", "property": "Bader charges", "method": {"name": "r²SCAN, with Bader's analysis of the density", "program": "our DFT code", "known_error": "In our tests on over 100 crystals, our DFT code's and VASP's mean charges of an element differed by 0.01 e in the median, and by about 0.3 e at most, in perchlorates, where our DFT code's match a calculation with all the electrons."}, "notes": ["A Bader charge is not an oxidation state: in a salt it's usually smaller, and in an alloy it also counts how the atoms share the space.", "Our own script averages the atoms' charges, and gives any maximum of the density on a bond between two like atoms of a non-metal or metalloid to those atoms.", "Electrons between the atoms, as in an electride, count as an atom's unless the density has a maximum there."], "values": {"mean_charges_e": {"In": 0.73, "Nb": 1.64, "S": -1.0}, "mean_basin_volumes_Å3": {"In": 28.2, "Nb": 13.0, "S": 24.2}}, "structure": {"cell": {"a": 3.37, "b": 15.849, "c": 5.825}, "sites": [["In", "2a", 0, 0, 0], ["Nb", "4d", 0, 0.2507, 0.0295], ["S", "4d", 0, 0.1521, 0.6967], ["S", "4d", 0, 0.3472, 0.6956]], "relaxed_in": "r²SCAN", "starting_structure": "a calculated one, made by putting other elements into a structure from the Materials Project or the Crystallography Open Database and relaxing it with the learned potential PET-OMat"}, "ground_state": {"method": "r²SCAN", "program": "our DFT code", "energy_above_hull_meV_per_atom": 19, "magnetic_order": "none"}, "notes_on_the_results": {"notes": ["The basins leave out 3% of the cell, where the density is under 0.001 electrons per bohr³."]}, "run_times": {"this_property": ["Our DFT code, r²SCAN single point with Bader charges (7 atoms, 768 k-points): 39 s on 4 vCPUs (AMD EPYC)."]}}